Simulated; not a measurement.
{"formula": "BiMg2O2(PO4)", "space_group": "Pnma", "property": "electronic permittivity and Born charges", "method": {"name": "HSE06 perturbation theory, with the ions held, on the structure from r²SCAN", "program": "dft", "known_error": "In our tests of HSE06 on 19 crystals without moments, the electronic permittivity was typically 2% from the measured one, and at worst 35% too low."}, "notes": ["Those differ slightly, which adds to the error of any difference between the runs, and can by itself fail a check.", "The indices and the reflectance, at normal incidence, hold well below the gap and above the vibrations, and the polarisability is by Clausius and Mossotti's relation. A single permittivity is a mean over directions, and the single index and the reflectance follow from the mean electronic permittivity. The principal indices are listed lowest first, and the birefringence is their spread.", "Tensors have x along a and y in the plane of a and b, and a Born tensor is that of the atom at its site's listed position, with a row for each direction of the field. An element's sites are numbered in the structure's order.", "The structure's stability wasn't tested in HSE06.", "The values leave out spin–orbit coupling.", "The remaining notes are on the crystal's structure and ground state.", "With spin–orbit coupling a gap in r²SCAN is usually too narrow, so it needn't be nearer the real one than the gap without."], "caution": "Some of these results are doubtful; see the notes after them.", "values": {"electronic_permittivity": 3.21, "refractive_index": 1.79, "principal_refractive_indices": [1.746, 1.758, 1.872], "birefringence": 0.126, "reflectance_below_the_gap": 0.081, "electronic_polarisability_Å3_per_formula_unit": 12.5, "electronic_permittivity_tensor": [[3.09, 0, 0], [0, 3.51, 0], [0, 0, 3.05]], "born_charges_e": [{"site": "Bi", "mean": 3.49, "tensor": [[3.02, 0, 0.36], [0, 4.68, 0], [0.27, 0, 2.77]]}, {"site": "Mg1", "mean": 2.2, "tensor": [[2.13, 0, 0.32], [0, 2.06, 0], [0.36, 0, 2.4]]}, {"site": "Mg2", "mean": 2.19, "tensor": [[2.01, 0, -0.25], [0, 2.14, 0], [-0.3, 0, 2.41]]}, {"site": "P", "mean": 3.42, "tensor": [[3.3, 0, 0.37], [0, 3.6, 0], [-0.03, 0, 3.37]]}, {"site": "O1", "mean": -1.77, "tensor": [[-1.73, 0, 0.06], [0, -1.26, 0], [0.18, 0, -2.32]]}, {"site": "O2", "mean": -1.83, "tensor": [[-1.99, 0, -0.59], [0, -1.57, 0], [-0.49, 0, -1.92]]}, {"site": "O3", "mean": -2.03, "tensor": [[-1.71, 0.36, -0.02], [1.12, -2.61, 0.06], [-0.01, 0.08, -1.78]]}, {"site": "O4", "mean": -1.82, "tensor": [[-1.65, -0.49, -0.01], [-0.56, -2.22, 0.06], [0.06, 0.1, -1.58]]}]}, "structure": {"cell": {"a": 11.901, "b": 5.286, "c": 7.808}, "sites": [["Bi", "4c", 0.0971, 0.25, 0.0088], ["Mg", "4c", 0.4011, 0.25, 0.1906], ["Mg", "4c", 0.4058, 0.25, 0.7984], ["P", "4c", 0.1983, 0.25, 0.4823], ["O", "4c", 0.2551, 0.25, 0.3068], ["O", "4c", 0.284, 0.25, 0.6274], ["O", "8d", 0.0045, 0.5019, 0.8281], ["O", "8d", 0.1245, 0.0077, 0.4946]], "relaxed_in": "r²SCAN", "starting_structure": "a calculated one from the Materials Project"}, "ground_state": {"method": "r²SCAN", "program": "dft", "energy_above_hull_meV_per_atom": 0, "magnetic_order": "none"}, "notes_on_the_results": {"notes": ["The field's k-mesh was a little too coarse. So HSE06's response is corrected by two thirds of the change that r²SCAN shows from that mesh to a converged one, since HSE06's electronic permittivity changed by about that share in our tests. Uncorrected, the mean electronic permittivity is 3.20.", "The remaining notes are on the crystal's structure and ground state.", "The ground state's band edges weren't searched for again with spin–orbit coupling, so its gap with that may be too wide.", "Without spin–orbit coupling, a wide gap in r²SCAN of an oxide of Bi is typically within about 10% of the measured edge of absorption."]}, "run_times": {"this_property": ["HSE06 single point (40 atoms, 6 k-points): 17 s on 16 vCPUs (AMD EPYC).", "HSE06 DFPT permittivity and Born charges with their ground state (40 atoms, 6 k-points): 15 min on 16 vCPUs (AMD EPYC).", "r²SCAN DFPT permittivity and Born charges with their ground state (40 atoms, 6 k-points): 88 s on 16 vCPUs (AMD EPYC).", "r²SCAN DFPT permittivity and Born charges with their ground state (40 atoms, 24 k-points, further k-points of its own for the field's response): 60 s on 16 vCPUs (AMD EPYC).", "Together these used 4.8 vCPU-hours."]}}